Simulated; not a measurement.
{"formula": "GaP", "space_group": "P6_3mc", "property": "vacancy", "of": {"defect": "P vacancy", "charge": 0}, "method": {"name": "r²SCAN supercell, relaxed in a fixed cell", "program": "dft", "known_error": "In 25 pure metals the vacancy's energy was 0.3 eV from the measured one on average and up to 1.1 eV off, and five vacancies other than O's in compounds with a gap were 0.2 to 1.1 eV too low; no alloy or metallic compound was checked, and of magnetic compounds only two oxides, whose O vacancies were 0.3 and 0.9 eV too high."}, "notes": ["It is in a supercell of 72 atoms that repeats every 11.5 Å.", "In the compound the chemical potential of P is at most its element's, and wherever it is lower, the vacancy costs less by as much.", "Only the neutral defect was calculated, though in a crystal with a gap a charged one may cost less.", "The remaining notes are on the crystal's structure and ground state.", "The gap in r²SCAN is typically 20 to 30% too narrow, by our tests."], "structure": {"cell": {"a": 3.844, "c": 6.334}, "sites": [["Ga", "2b", "1/3", "2/3", 0], ["P", "2b", "1/3", "2/3", 0.3739]], "relaxed_in": "r²SCAN", "starting_structure": "a calculated one from the Open Quantum Materials Database"}, "values": {"formation_energy_with_its_atom_put_in_its_element_eV": 3.97, "the_same_with_no_atom_moved_eV": 4.18, "element_as": "black P (space group Cmce; measured enthalpies usually start from red P or else from white P, which lies higher)", "change_of_net_moment_muB": null}, "ground_state": {"method": "r²SCAN", "program": "dft", "energy_above_hull_meV_per_atom": 10, "magnetic_order": "none"}, "notes_on_the_results": {"notes": ["Relaxing moves the nearest atoms: 4 Ga by between 0.26 Å inwards and 0.27 Å outwards. The distances that shorten by 0.4 Å or more, to under 3.6 Å, are 3 Ga–Ga from 3.84 to 3.39 Å.", "It has a moment of 0.78 μB. This cell's electrons don't divide between the spins in whole numbers, as a lone defect's would, so its moment is unsure. The crystal's gap in r²SCAN is 1.73 eV, and the vacancy leaves 1.0 electrons in it, about 0.9 eV above the valence band (from 0.7 to 1.3 eV in this cell), and 3.0 empty states in it, about 1.3 eV above the valence band (from 0.7 to 1.6 eV in this cell). Further empty levels lie down to about 0.3 eV under the conduction band.", "The final run's finer k-points raised the vacancy's energy by 0.16 eV, which is included. A learned potential (PET-OMat) gave DFT its first guess, and found no other low minimum by pushing the atoms around this vacancy.", "The remaining notes are on the crystal's structure and ground state.", "The crystal lies 10 meV per atom above another structure of this formula, a measured one (COD 9008846) in space group F-43m."]}, "run_times": {"this_property": ["The learned potential PET-OMat, relaxations of a supercell with a vacancy (71 atoms, 1 defect position): 35 s on 16 vCPUs (AMD EPYC).", "r²SCAN relaxation in a fixed cell, 3 runs (2×2×2 k-mesh): from 22 s (72 atoms, 4 steps) to 44 s (71 atoms, 8 steps) on 16 vCPUs (AMD EPYC), summing to 96 s.", "r²SCAN single point, 4 runs (71 atoms, spin-polarised): from 31 s (2×2×2 k-mesh) to 2.7 min (3×3×3 k-mesh) on 16 vCPUs (AMD EPYC), summing to 4.5 min.", "r²SCAN single point, 2 runs (4 atoms): 4 s (144 k-points) and 5 s (486 k-points) on 4 vCPUs (AMD EPYC).", "Together these used 1.8 vCPU-hours.", "Its runs, timed or not, include those on the perfect crystal, but not any shared ones behind its element's energy."]}}